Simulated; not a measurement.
{"formula": "CsNbN2", "space_group": "Fd-3m", "property": "Seebeck coefficient against doping and temperature", "of": {"carriers": "holes"}, "method": {"name": "Boltzmann equation at a constant relaxation time, on r²SCAN's bands with spin–orbit coupling", "program": "The DFT code and BoltzTraP2 26.3.1", "known_error": "In our only tests with gaps over 1 eV in r²SCAN, on three oxides and TiCoSb, whose gaps reach 2.2 eV, it fell short of all 14 measured coefficients, typically by a third."}, "notes": ["BoltzTraP2 interpolated the bands from 89 k-points that symmetry leaves distinct, and misses further points near the edges by about 1 meV.", "Each mass is that of one parabolic band with as many holes and the same conductivity or Seebeck coefficient.", "While one sign of carrier conducts, the coefficient depends on how the relaxation time changes with energy, and not on its length. The second set of values has scattering in proportion to the density of states, which in doped crystals missed measurements by more, nearly always falling short, and sometimes had the wrong sign.", "The highest power factor is sought among the dopings of 10¹⁷ to 10²¹ per cm³ that give the coefficient the carriers' own sign, and leave the Fermi level within 0.5 eV of the gap.", "Doping only moves the Fermi level in the static crystal's bands, which is crude at 10²¹ per cm³. Phonon drag and polarons are left out, and whether the crystal can be so doped or so heated isn't calculated.", "The remaining notes are on the crystal's structure and ground state.", "A real form can lie above another if it is made at high pressure or temperature. DFT can also misrank two forms, as r²SCAN puts rutile above anatase, and hcp Co above bcc.", "The gap in r²SCAN is typically 20 to 30% too narrow, by our tests."], "structure": {"origin_choice": 2, "cell": {"a": 8.894}, "sites": [["Cs", "8a", 0.125, 0.125, 0.125], ["Nb", "8b", 0.375, 0.375, 0.375], ["N", "16d", 0.5, 0.5, 0.5]], "relaxed_in": "r²SCAN", "starting_structure": "a calculated one from the Materials Project"}, "values": {"net_doping_per_cm3": [1e+18, 1e+19, 1e+20, 1e+21], "seebeck_coefficient_microvolt_per_K": {"300 K": [648, 450, 252, 67], "600 K": [706, 507, 309, 114], "900 K": [740, 542, 343, 148]}, "seebeck_coefficient_with_scattering_by_density_of_states_microvolt_per_K": {"300 K": [630, 432, 236, 54], "600 K": [687, 488, 290, 93], "900 K": [717, 519, 320, 121]}, "conductivity_over_relaxation_time_1e18_per_ohm_m_s": {"300 K": [0.049, 0.49, 4.8, 40], "600 K": [0.041, 0.41, 4.1, 35], "900 K": [0.034, 0.34, 3.4, 30]}, "fermi_level_below_the_valence_band_top_eV": {"300 K": [-0.14, -0.08, -0.02, 0.09], "600 K": [-0.33, -0.21, -0.08, 0.07], "900 K": [-0.53, -0.35, -0.17, 0.04]}, "conductivity_mass_in_electron_masses": {"300 K": [0.57, 0.57, 0.58, 0.7], "600 K": [0.68, 0.68, 0.69, 0.81], "900 K": [0.82, 0.82, 0.83, 0.95]}, "seebeck_mass_in_electron_masses": {"300 K": [3.3, 3.3, 3.2, 2.3], "600 K": [2.6, 2.6, 2.5, 2.1], "900 K": [2.3, 2.2, 2.2, 2.0]}, "highest_power_factor_over_relaxation_time_1e10_W_per_m_K2_s": {"300 K": 36, "600 K": 56, "900 K": 68}, "doping_at_that_power_factor_per_cm3": {"300 K": 2e+20, "600 K": 4e+20, "900 K": 6e+20}, "seebeck_coefficient_at_that_power_factor_microvolt_per_K": {"300 K": 177, "600 K": 181, "900 K": 186}, "gap_of_these_bands_eV": 2.0}, "ground_state": {"method": "r²SCAN", "program": "dft", "energy_above_hull_meV_per_atom": 9, "magnetic_order": "none"}, "notes_on_the_results": {"notes": ["The bands have a gap of 2.00 eV, against a gap of 2.01 eV without spin–orbit coupling.", "Within 0.3 eV of their top, the valence bands have maxima at L (one valley) and at Γ (one valley, shared by 2 bands, 0.01 eV lower). Valleys with a barrier of under 15 meV between them count as one.", "The remaining notes are on the crystal's structure and ground state.", "The crystal lies 9 meV per atom above another structure of this formula, one from the Materials Project in space group Pbca."]}, "run_times": {"this_property": ["r²SCAN+SOC single point with band energies, 2 runs (8 atoms, 4×4×4 k-mesh): 13 s (bands at 6 k-points) and 17 s (bands at 16 k-points) on 4 vCPUs (Intel Xeon).", "r²SCAN+SOC single point with band energies, 2 runs (8 atoms, 4×4×4 k-mesh): 13 s (bands at 43 k-points) and 14 s (bands at 44 k-points) on 16 vCPUs (Intel Xeon).", "BoltzTraP2, band interpolation and Boltzmann transport (8 atoms, 10 bands, 89 irreducible k-points): 8 s on 4 vCPUs (AMD EPYC).", "BoltzTraP2, band interpolation and search for valleys (8 atoms, 10 bands, 89 irreducible k-points): 7 s on 4 vCPUs (AMD EPYC).", "Together these used 10 vCPU-minutes."]}}